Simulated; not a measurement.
{"formula": "WMoO4", "space_group": "P-1", "property": "relaxed structure and formation energy", "method": {"name": "r²SCAN", "program": "dft", "known_error": "On oxides and halides in our tests, it missed measured formation enthalpies by 0.07 eV per atom and volumes by 1% on average. Its competing phases and elements may have used one too. Put on one zero, their energies agreed within 0.13 meV per atom in nine of ten, but about one magnetic run in fifty ended in another state."}, "notes": ["DFT took every step of the relaxation. No distortion of lower symmetry was looked for, except any that an order of spins or orbitals brings, so the crystal may be unstable against one.", "The values with spin–orbit coupling rest on a further run, with no atom moved and the spins started along c. All the others leave it out.", "The hull is built from a list of measured and predicted phases of these elements, in the same method. Most of those were relaxed by a learned potential and then loosely by DFT, which in a few left the potential's cell as it was.", "In our tests the cohesive energies of 22 transition metals missed by 0.4 eV per atom on average, and a compound carries its elements' errors in proportion.", "The states at the Fermi level are averaged over about 0.1 eV.", "A label such as O1 counts that element's sites, in the structure's order.", "The formation energy is relative to bcc W, bcc Mo and O₂ molecules.", "Without a U, r²SCAN can turn an insulating oxide or halide with moments into a metal.", "r²SCAN can give a metal moments that are too large, or that the real one lacks, and can choose the wrong order."], "caution": "Some of these results are doubtful; see the notes after them.", "structure": {"cell": {"a": 4.885, "b": 5.565, "c": 5.601, "alpha": 119.15, "beta": 90.15, "gamma": 90.21}, "sites": [["W", "2i", 0.0091, 0.0168, 0.2836], ["Mo", "2i", 0.4932, 0.5142, 0.7866], ["O", "2i", 0.193, 0.8034, 0.9106], ["O", "2i", 0.2171, 0.77, 0.3801], ["O", "2i", 0.2793, 0.2629, 0.8765], ["O", "2i", 0.2973, 0.2953, 0.4051]], "relaxed_in": "r²SCAN", "before_relaxation": {"source": "a calculated one from the Alexandria database", "space_group": "Cmmm", "cell": {"a": 6.697, "b": 6.84, "c": 3.263}, "sites": [["W", "2a", 0, 0, 0], ["Mo", "2c", 0.5, 0, 0.5], ["O", "4g", 0.2911, 0, 0], ["O", "4j", 0, 0.1848, 0.5]]}}, "values": {"formation_energy_eV_per_atom": -2.119, "energy_above_hull_meV_per_atom": 0, "cohesive_energy_eV_per_atom": 6.28, "band_gap_eV": 0.0, "states_at_fermi_level_per_eV_per_atom": 0.18, "unenhanced_sommerfeld_coefficient_mJ_per_K2_per_mol_of_atoms": 0.42, "density_g_per_cm3": 8.59, "volume_Å3_per_atom": 11.08, "magnetic_order": "antiferromagnetic", "kind_of_order_is_decided_in_this_method": true, "net_moment_μB_per_formula_unit": 0.0, "formation_energy_with_spin_orbit_eV_per_atom": -2.109, "band_gap_with_spin_orbit_eV": 0.0, "states_at_fermi_level_with_spin_orbit_per_eV_per_atom": 0.18, "dimensions_of_bonding": 3, "is_polar": false, "nearest_neighbours_Å": {"W–O": 1.95, "Mo–O": 1.99}, "neighbours": {"W": "6 O at 1.95 to 2.05 Å and 1 W at 2.52 Å [WO₆ octahedron, angles 82 to 102°]", "Mo": "6 O at 1.99 to 2.11 Å and 1 Mo at 2.47 Å [MoO₆ octahedron, angles 83 to 104°]", "O1": "1 Mo at 2.04 Å and 2 W at 2.04 and 2.05 Å", "O2": "2 W at 1.99 and 2.00 Å and 1 Mo at 1.99 Å", "O3": "1 W at 1.96 Å and 2 Mo at 1.99 and 2.01 Å", "O4": "1 W at 1.95 Å and 2 Mo at 2.10 and 2.11 Å"}, "shortest_distances_of_other_pairs_Å": {"W–Mo": 3.68}, "lowest_mixture_of_other_formulas": [{"formula": "MoO2", "space_group": "P2_1/c", "share_of_atoms": 0.5, "formation_energy_eV_per_atom": -2.11, "structure_is_from": "the Materials Project"}, {"formula": "WO2", "space_group": "Pnma", "share_of_atoms": 0.5, "formation_energy_eV_per_atom": -2.102, "structure_is_from": "the Materials Project"}], "energy_above_that_mixture_meV_per_atom": -13}, "notes_on_the_results": {"notes": ["The crystal's relaxation began in space group Cmmm with 6 atoms in the primitive cell, and didn't keep that symmetry.", "Started from a learned potential's guess instead, DFT relaxes the crystal into another form, which isn't clearly lower.", "An estimate puts this formula's other structure higher. It rests on a stored DFT result in the DFT code's r²SCAN+D4, shifted by a fit to the scale of the DFT code's r²SCAN. Only the shift depends on a structure that a learned potential relaxed. The nearest is in space group Cmmm, and is estimated to lie about 75 meV per atom higher.", "The relaxed crystal is itself among the listed phases, one from our own calculations.", "Against the structure on which the magnetic orders were first compared, the lowest one's relaxation strains the crystal by up to 1.1% and shifts atoms by up to 0.18 Å."]}, "run_times": {"relaxation_and_ground_state": ["The learned potential PET-MAD, first guess at the structure, which DFT may not use (6 atoms): 13 s on 4 vCPUs (AMD EPYC).", "r²SCAN single point, 50 runs: from 5 s (6 atoms, 384 k-points, light settings) to 49 s (24 atoms, 128 k-points, spin-polarised, light settings) on 4 vCPUs, summing to 10 min.", "r²SCAN single point, 14 runs: from 7 s (12 atoms, 192 k-points, spin-polarised, light settings) to 56 s (24 atoms, 384 k-points, spin-polarised) on 16 vCPUs, summing to 4.2 min.", "r²SCAN single point (24 atoms, 128 k-points, spin-polarised, light settings): 4 s on one H100 GPU.", "r²SCAN relaxation, 9 runs: from 7 s (6 atoms, 200 k-points, spin-polarised, 5 steps) to 53 s (12 atoms, 288 k-points, spin-polarised, 6 steps) on 4 vCPUs, summing to 3.4 min.", "r²SCAN relaxation, 12 runs: from 11 s (6 atoms, 576 k-points, spin-polarised, 8 steps) to 66 s (24 atoms, 128 k-points, spin-polarised, 13 steps) on 16 vCPUs, summing to 6.4 min.", "r²SCAN relaxation, 4 runs (spin-polarised): from 5 s (12 atoms, 336 k-points, 7 steps) to 8 s (24 atoms, 144 k-points, 15 steps) on one H100 GPU, summing to 23 s.", "r²SCAN single point with band energies (24 atoms, 384 k-points, bands at 388 k-points, spin-polarised): 94 s on 16 vCPUs (AMD EPYC).", "r²SCAN single point with density of states (24 atoms, 72 k-points, 576-point k-mesh for the density of states, spin-polarised): 47 s on 16 vCPUs (AMD EPYC).", "r²SCAN+SOC single point with density of states (24 atoms, 72 k-points, 576-point k-mesh for the density of states): 18 min on 16 vCPUs (AMD EPYC).", "Together these used 9.0 vCPU-hours and 27 s of an H100."]}}